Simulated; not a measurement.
{"formula": "CrSi", "space_group": "P4/nmm", "property": "Bader charges", "method": {"name": "r²SCAN, with Bader's analysis of the density", "program": "our DFT code", "known_error": "In our tests on over 100 crystals, our DFT code's and VASP's mean charges of an element differed by 0.01 e in the median, and by about 0.3 e at most, in perchlorates, where our DFT code's match a calculation with all the electrons."}, "notes": ["A Bader charge is not an oxidation state: in a salt it's usually smaller, and in an alloy it also counts how the atoms share the space.", "Our own script averages the atoms' charges, and gives any maximum of the density on a bond between two like atoms of a non-metal or metalloid to those atoms.", "Electrons between the atoms, as in an electride, count as an atom's unless the density has a maximum there.", "The remaining notes are on the crystal's structure and ground state.", "r²SCAN puts the magnetic metals Cr, Fe and Co too low in energy beside many of their compounds, so one that has been made can seem unstable, most of all where that element is among its competing phases."], "caution": "The crystal's structure or ground state is in some doubt; see the notes after the results.", "values": {"mean_charges_e": {"Cr": 0.31, "Si": -0.31}, "mean_basin_volumes_Å3": {"Cr": 10.5, "Si": 12.6}}, "structure": {"origin_choice": 2, "cell": {"a": 3.007, "c": 5.116}, "sites": [["Cr", "2c", 0.25, 0.25, 0.1388], ["Si", "2c", 0.25, 0.25, 0.6341]], "relaxed_in": "r²SCAN", "starting_structure": "a calculated one from the Alexandria database"}, "ground_state": {"method": "r²SCAN", "program": "our DFT code", "energy_above_hull_meV_per_atom": 97, "magnetic_order": "none"}, "notes_on_the_results": {"notes": ["The remaining notes are on the crystal's structure and ground state.", "Another structure of this formula, a measured one (COD 1010034) in space group P2_13, lies 27 meV per atom below the crystal."]}, "run_times": {"this_property": ["Our DFT code, r²SCAN single point with Bader charges (4 atoms, 4,356 k-points): 12 s on 4 vCPUs (AMD EPYC)."]}}